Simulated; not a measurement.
{"formula": "Tl4GeSe4", "space_group": "C2/c", "property": "electric field gradients and quadrupole couplings", "method": {"name": "r²SCAN+rVV10", "program": "dft", "known_error": "In our tests on 74 crystals, 83 quadrupole couplings of various elements lay typically 10% from the measured ones, and within 25% four times in five, though small ones can be far off."}, "notes": ["The gradients are for atoms at rest. Vzz is the tensor's principal value of largest size. A coupling is the size of eQVzz/h, for the isotope's tabulated quadrupole moment Q (Stone, IAEA, INDC(NDS)-0833, 2021). A site's number counts its element's sites in the structure's order.", "Spin–orbit coupling is left out, which can move the gradients at and beside Tl. In our tests it moved some heavy elements' by next to nothing, and Bi's in Bi₂Se₃ by over half.", "The remaining notes are on the crystal's structure and ground state.", "The gap in r²SCAN+rVV10 is typically 20 to 30% too narrow, by our tests.", "With spin–orbit coupling a gap in r²SCAN+rVV10 is usually too narrow, so it needn't be nearer the real one than the gap without."], "caution": "Some of these results are doubtful; see the notes after them.", "structure": {"cell": {"a": 11.704, "b": 7.328, "c": 24.921, "beta": 99.88}, "sites": [["Tl", "4a", 0, 0, 0], ["Tl", "4e", 0, 0.169, 0.25], ["Tl", "8f", 0.1089, 0.2193, 0.8205], ["Tl", "8f", 0.192, 0.4602, 0.5016], ["Tl", "8f", 0.1902, 0.1307, 0.6645], ["Ge", "8f", 0.0621, 0.3772, 0.1239], ["Se", "8f", 0.0145, 0.3459, 0.5753], ["Se", "8f", 0.1042, 0.1911, 0.3811], ["Se", "8f", 0.1537, 0.4575, 0.2128], ["Se", "8f", 0.1989, 0.2181, 0.0822]], "relaxed_in": "r²SCAN+rVV10", "starting_structure": "a calculated one from the Materials Project"}, "values": {"sites": {"Tl1": {"Vzz_1e21_V_per_m2": -13.1, "asymmetry": 0.9}, "Tl2": {"Vzz_1e21_V_per_m2": 9.28, "asymmetry": 0.93}, "Tl3": {"Vzz_1e21_V_per_m2": 14.5, "asymmetry": 0.91}, "Tl4": {"Vzz_1e21_V_per_m2": -7.02, "asymmetry": 0.28}, "Tl5": {"Vzz_1e21_V_per_m2": -2.94, "asymmetry": 0.95}, "Ge": {"Vzz_1e21_V_per_m2": 1.5, "asymmetry": 0.54, "Vzz_axis": "towards a neighbouring Se", "isotope": "73Ge", "quadrupole_coupling_size_MHz": 7.12, "highest_NQR_line_MHz": 1.16}, "Se1": {"Vzz_1e21_V_per_m2": 26.2, "asymmetry": 0.16}, "Se2": {"Vzz_1e21_V_per_m2": 28.9, "asymmetry": 0.08}, "Se3": {"Vzz_1e21_V_per_m2": 28.6, "asymmetry": 0.33}, "Se4": {"Vzz_1e21_V_per_m2": 26.3, "asymmetry": 0.3}}}, "ground_state": {"method": "r²SCAN+rVV10", "program": "dft", "energy_above_hull_meV_per_atom": 0, "magnetic_order": "none"}, "notes_on_the_results": {"notes": ["By Löwdin's projections, Ge's p orbital along the axis of Vzz holds 0.75 electrons, and the two across it 0.76 each on average. These counts move charge from anions to cations, so they compare only between sites with like neighbours, and to about 0.03 electron. In our tests an imbalance of under 0.2 electron followed the gradient poorly.", "We haven't compared a gradient at Tl1, Tl2, Tl3, Tl4 and Tl5 with measurement, so the known error doesn't cover it.", "Where the asymmetry is near 1, Vzz's sign and axis say little.", "The remaining notes are on the crystal's structure and ground state.", "The ground state's band edges weren't searched for again with spin–orbit coupling, so its gap with that may be too wide."]}, "run_times": {"this_property": ["r²SCAN+rVV10 single point with electric field gradients (36 atoms, 48 k-points): 35 s on 16 vCPUs (AMD EPYC).", "r²SCAN+rVV10 single point (36 atoms, 48 k-points): 55 s on 16 vCPUs (AMD EPYC).", "Together these used 24 vCPU-minutes."]}}